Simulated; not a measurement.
{"step": "NH2* + NH* → NH3* + N*", "face": "Mo(111)", "about": "Part of a network of reactions for the thermal atomic layer deposition of Mo on itself. The slab was cut from the crystal at rev-vdW-DF2's lattice (a = 3.149 Å), and is 9.7 Å thick, with its lowest 50% of atoms held. In rev-vdW-DF2 its surface energy is 8% above that of the lowest face that was tried, (110). In rev-vdW-DF2's tests of this slab with Cl, CO and an adatom, a finer k-mesh than the energies' moved an energy of adsorption by up to 0.03 eV (1.5%), a wider cell (where the site was the same) by 0.010 eV (0.6%), and more held layers by 0.06 eV (3.7%), where the percentages are of those energies' mean size.", "method": "Plane-wave PAW DFT in our DFT code. rev-vdW-DF2 made the structures and vibrations, from starts that learned potentials proposed, and r²SCAN+rVV10, optB88-vdW and RPBE are single points on those structures. optB88-vdW is close kin to rev-vdW-DF2, so their agreement shows little, and RPBE has no dispersion, so it binds large fragments too weakly. A star marks what is adsorbed. Each fragment is alone in its cell on a clean face, where a film that grows is crowded and rough. Energies are electronic, with no zero-point energy unless they say so. The slab is Mo84, with its lowest 42 atoms held, in a cell of 1.20 nm² by 25 Å, with a dipole correction. Its k-mesh is 2×2 shifted for structures and 3×3 shifted for energies, which are extrapolated from a Gaussian smearing of 0.2 eV. Each energy had a search for lower electronic states. rev-vdW-DF2's also tested for a magnet, and the other methods have spin only where it found one. Wavenumbers are with the slab held still, so by the reduced mass the stretch of a bond to one of its atoms is too low, by up to about half where that atom is much the lighter. Reactants and products are each at their lowest found, and apart, from runs that aren't among those timed here. Atoms count as bonded within 1.22 times the sum of their covalent radii plus 0.1 Å, and hollows of different stacking aren't told apart.", "search": "The learned potential PET-MAD began 18 scans and 40 guesses with the bonds half made, and refined the lowest, which it also tried at 24 other places. Another learned potential climbed from 32 copies of the lowest tops. DFT tried 1 of the lowest paths, and a lower one may exist. Moves between sites and conformers are taken to be faster than the step. One calculator jumped between all these structures, which is the likely cause of any warning on its trajectory's energy.", "known_errors": ["Against 15 barriers of small molecules on Ru, Rh, Ir and NiAl, derived from measurements (three are those of functionals that match molecular beams, one of them RPBE), the mean absolute error was 0.41 eV (46% of the mean size) in rev-vdW-DF2, 0.50 (55%) in r²SCAN+rVV10, 0.35 (39%) in optB88-vdW and 0.16 (18%) in RPBE. On average rev-vdW-DF2 put the 7 from the gas 0.56 eV (77%) too low, the 5 splittings on the surface 0.29 eV (31%) too low and the 3 recombinations 0.28 eV (22%) too high. In rev-vdW-DF2, 29 differences between them of over 0.2 eV (0.87 on average) were 58% off, and 86% had the right sign. So rev-vdW-DF2 missed our pass mark (0.2 eV and 25%, with differences under 50% off and 85% right in sign). RPBE met it. Trends between faces are barely tested. No measured case had a halogen, a precursor or a large ligand, or was on Mo or a silicide.", "A random 162 steps were searched again on PET-MAD alone, about three times as hard and from another seed. In rev-vdW-DF2 its top was over 0.1 eV lower (about 14% of a typical barrier) in 24, and that much higher in 11. Only 10 of the lower ones were converged saddles that lead to the products, and those were at most 0.5 eV lower.", "As a test of the program alone, VASP made r²SCAN+rVV10 single points on the same structures for 1099 steps of smaller fragments without spin. Its barriers differed from our DFT code's by a mean 0.004 eV (0.6% of their mean size), and by at most 0.03."], "outcome": "The top is a saddle that was converged on DFT's forces, with a negative curvature along its mode. DFT relaxations from its two sides gave the structures before and after it. Those could stop at 0.05 eV/Å, so either may be a shelf and no true minimum.", "top_above_the_reactants_eV": {"rev-vdW-DF2": 0.81, "r²SCAN+rVV10": 0.92, "optB88-vdW": 0.83, "RPBE": 0.78, "range": "0.14 eV, 17% of their mean size (0.11 eV without RPBE)"}, "reaction_energy_eV": {"rev-vdW-DF2": 0.32, "r²SCAN+rVV10": 0.39, "optB88-vdW": 0.33, "RPBE": 0.14, "range": "0.25 eV, 85% of their mean size (0.07 eV without RPBE)", "signs": "agree"}, "rates": {"about": "By transition-state theory, at kT/h over the highest in free energy of the top and the two sides, with no tunnelling, diffusion or count of equivalent paths. Where two fragments meet, a constant is per site, and is to be multiplied by both coverages. The adsorbate's atoms vibrate harmonically on a rigid slab, with imaginary modes and those under 50 cm⁻¹ raised to that, which understates the entropy of what is loosely bound.", "°C": [200, 300, 400], "forward": {"rev-vdW-DF2_zero_point_change_to_the_top_eV": -0.13, "rev-vdW-DF2_prefactor_over_the_top_at_300_°C_per_s": "6.1e+12", "log10_rate_constant_per_s": {"rev-vdW-DF2": [5.5, 6.8, 7.7], "r²SCAN+rVV10": [4.4, 5.9, 6.9], "optB88-vdW": [5.3, 6.6, 7.6], "RPBE": [5.8, 7.0, 7.9], "range": [1.4, 1.1, 1.0], "range_without_RPBE": [1.1, 0.9, 0.8]}}, "backward": {"rev-vdW-DF2_zero_point_change_to_the_top_eV": -0.17, "rev-vdW-DF2_prefactor_over_the_top_at_300_°C_per_s": "6.0e+11", "log10_rate_constant_per_s": {"rev-vdW-DF2": [8.3, 8.9, 9.4], "r²SCAN+rVV10": [7.9, 8.6, 9.1], "optB88-vdW": [8.2, 8.8, 9.3], "RPBE": [6.7, 7.6, 8.2], "range": [1.6, 1.3, 1.2], "range_without_RPBE": [0.4, 0.3, 0.3]}}}, "in_rev-vdW-DF2": {"apart": {"NH2*": "N to 2 Mo", "NH*": "N to 4 Mo", "NH3*": "N to 1 Mo", "N*": "N to 4 Mo"}, "along_the_path": {"before": {"eV_against_the_top_on_the_structures_mesh": -0.36, "parting_N4–H5_Å": 1.03, "forming_N1–H5_Å": 3.21, "bonded": "N to 1 Mo; N to 4 Mo"}, "top": {"eV_against_the_top_on_the_structures_mesh": 0.0, "parting_N4–H5_Å": 1.21, "forming_N1–H5_Å": 1.47, "bonded": "N to 1 Mo; N to 4 Mo"}, "after": {"eV_against_the_top_on_the_structures_mesh": -0.64, "parting_N4–H5_Å": 2.22, "forming_N1–H5_Å": 1.03, "bonded": "N to 1 Mo; N to 4 Mo"}}, "at_the_top": {"bonds_to_the_slab_Å": {"N1–Mo(s)": [2.14], "N4–Mo(s)": [2.09, 2.16, 2.19, 2.21]}, "own_bonds_Å": {"N1–H2": 1.03, "N1–H3": 1.03, "N4–H5": 1.21}, "bader_charge_e": -1.41, "bader_charges_e": {"N1": -1.18, "H2": 0.34, "H3": 0.34, "N4": -1.37, "H5": 0.47}, "work_function_eV": {"clean": 4.27, "with_it": 4.01}, "d_band_centre_of_the_bonded_atoms_when_clean_eV": -0.15, "largest_move_of_a_slab_atom_Å": 0.15, "wavenumbers_cm-1": "940i 101 323 332 380 391 439 586 648 692 1264 1267 1468 3324 3411", "structure_Å": "N1 0.00 0.00 1.85; H2 0.56 -0.62 2.45; H3 -0.68 0.47 2.46; N4 1.45 1.71 0.46; H5 0.87 1.02 1.25; Mo(s) -0.81 -0.91 0.09; Mo(s) 0.79 0.93 -1.45; Mo(s) 2.60 3.03 -0.68; Mo(s) 0.00 3.29 0.01; Mo(s) 3.24 0.50 0.00"}}, "run_times": ["a search for a fragment's poses with the learned potential PET-MAD (87 atoms): 112 s on 16 vCPUs (Intel Xeon).", "a search for a step's saddles with the learned potential PET-MAD (89 atoms): 984 s on 16 vCPUs (AMD EPYC 9755).", "rev-vdW-DF2 search for a saddle and its ends in our DFT code, with the learned potential PET-MAD choosing the steps (89 atoms): 875 s on 16 vCPUs (AMD EPYC 9755).", "rev-vdW-DF2 relaxation of a slab in our DFT code (84 atoms): 71 s on 16 vCPUs (Intel Xeon).", "rev-vdW-DF2 single point on a slab in our DFT code, with a search for lower electronic states, 3 runs (84 to 89 atoms): 55 to 1,143 s each on 16 vCPUs (AMD EPYC, AMD EPYC 9755, Intel Xeon).", "r²SCAN+rVV10 single point on a slab in our DFT code, with a search for lower electronic states, 2 runs (84 to 89 atoms): 183 to 453 s each on 16 vCPUs (AMD EPYC, AMD EPYC 9755).", "optB88-vdW single point on a slab in our DFT code, with a search for lower electronic states, 2 runs (84 to 89 atoms): 81 to 149 s each on 16 vCPUs (AMD EPYC 9755, Intel Xeon).", "RPBE single point on a slab in our DFT code, with a search for lower electronic states, 2 runs (84 to 89 atoms): 118 to 168 s each on 16 vCPUs (AMD EPYC 9755, Intel Xeon).", "searches for saddles and their ends with a learned potential, and not DFT (89 atoms): 17 s on one shared H100.", "rev-vdW-DF2 force constants of an adsorbate by finite differences in our DFT code (89 atoms): 1,345 s on 16 vCPUs (AMD EPYC 9755)."]}